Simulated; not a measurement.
{"step": "NH3* → NH2* + H*", "covered_by": "(MeCp)*, 3 in the cell, or 1.9 a nm²", "abbreviations": {"MeCp": "methylcyclopentadienyl, C6H7"}, "face": "Ir(111)", "about": "Part of a network of reactions for the thermal atomic layer deposition of Ir on itself. The slab was cut from the crystal at rev-vdW-DF2's lattice (a = 3.859 Å), and is 11.1 Å thick, with its lowest 67% of atoms held. In rev-vdW-DF2's tests of this slab with Cl, CO and an adatom, a finer k-mesh than the energies' moved an energy of adsorption by up to 0.02 eV (1.0%), a wider cell (where the site was the same) by 0.05 eV (2.3%), and more held layers by 0.06 eV (2.9%), where the percentages are of those energies' mean size.", "method": "Plane-wave PAW DFT in our DFT code. rev-vdW-DF2 made the structures and vibrations, from starts that learned potentials proposed, and r²SCAN+rVV10, optB88-vdW and RPBE are single points on those structures. optB88-vdW is close kin to rev-vdW-DF2, so their agreement shows little. RPBE has no dispersion, so it binds large fragments too weakly, to the slab and to each other. A star marks what is adsorbed. Energies are electronic, with no zero-point energy unless they say so. PET-MAD ran with D3 dispersion. The slab is Ir150, with its lowest 100 atoms held, in a cell of 1.61 nm² by 27.5 Å, with a dipole correction. Its k-mesh is 2×2 shifted for structures and 3×3 shifted for energies, which are extrapolated from a Gaussian smearing of 0.2 eV. Each energy had a search for lower electronic states. rev-vdW-DF2's also tested for a magnet, and the other methods have spin only where it found one. In a bond or a structure the slab's atoms are marked (s) and the layer's (l), and z is from the slab's highest atom under the layer alone. Atoms count as bonded within 1.22 times the sum of their covalent radii plus 0.1 Å, and hollows of different stacking aren't told apart. Wavenumbers are with the slab held still, so by the reduced mass the stretch of a bond to one of its atoms is too low, by up to about half where that atom is much the lighter. The layer is held still too, so the stretch of a heavy atom's bond to one of its light atoms can be several times too low. The layer's copies are spectators, and whatever the equation names is added to them. Every structure has that same count, which stay whole on the slab but are arranged anew, and its energy is taken against the layer alone, as its own search arranged it, which needn't be the lowest way. What is added can squeeze the spectators into the rest of a small cell, which can cost more than on a wide face at this coverage. Only a metal atom that is added, bare or in a complex, may bond to spectators, and not if one of its ligands is their like. Any other bond to one counts as another species, and so as another step. Whether such a layer would form, or last at a process's temperature, isn't tested here. Each reactant and product is at its lowest found, in a cell of its own with the whole layer.", "the_layer_alone_in_rev-vdW-DF2": {"copies_by_their_bonds": {"C to 1 Ir (×5)": 3}}, "search": "The learned potential PET-MAD began 18 scans and 40 guesses with the bonds half made, tried tops in 64 further arrangements of the spectators, and refined the lowest. DFT tried 3 of its lowest paths, and a lower one may exist. Moves between sites, of the spectators too, are taken to be faster than the step.", "known_errors": ["Against 15 barriers of small molecules on Ru, Rh, Ir and NiAl, derived from measurements (three are those of functionals that match molecular beams, one of them RPBE), the mean absolute error was 0.41 eV (46% of the mean size) in rev-vdW-DF2, 0.50 (55%) in r²SCAN+rVV10, 0.35 (39%) in optB88-vdW and 0.16 (18%) in RPBE. On average rev-vdW-DF2 put the 7 from the gas 0.56 eV (77%) too low, the 5 splittings on the surface 0.29 eV (31%) too low and the 3 recombinations 0.28 eV (22%) too high. In rev-vdW-DF2, 29 differences between them of over 0.2 eV (0.87 on average) were 58% off, and 86% had the right sign. So rev-vdW-DF2 missed our pass mark (0.2 eV and 25%, with differences under 50% off and 85% right in sign). RPBE met it. Trends between faces are barely tested. No measured case had a halogen, a precursor or a large ligand, or was on Mo or a silicide.", "That check is of clean faces. Among spectators only two values were checked, water's binding among O on Ru and CO's barrier to burning among O on Rh (with 0.44 of a layer, against the measured 0.5), and the mean absolute error was 0.18 eV (20% of the mean size) in rev-vdW-DF2, 0.33 (37%) in r²SCAN+rVV10, 0.18 (21%) in optB88-vdW and 0.27 (30%) in RPBE. These are too few for a pass.", "A lower arrangement may exist. A fragment that is no step's reactant has seldom had such a start.", "Of 161 random states and tops on covered faces, a search twice as long from another seed found one lower by over 0.1 eV for 29 (18%), by 1.12 eV at most, and only a higher one for 25. It found one for 1 of the 2 that had none.", "In 14 random cases with no spin in the narrower cells, VASP's r²SCAN+rVV10 gave the saddles' heights over their two ends within 0.008 eV of this program's on average (1.0% of their mean size), and 0.04 eV at worst."], "outcome": "The top is a saddle that was converged on DFT's forces, with a negative curvature along its mode. DFT relaxations from its two sides gave the structures before and after it. Those could stop at 0.05 eV/Å, so either may be a shelf and no true minimum.", "top_above_the_reactants_eV": {"covered": {"rev-vdW-DF2": 1.01, "r²SCAN+rVV10": 1.09, "optB88-vdW": 1.02, "RPBE": 1.09, "range": "0.08 eV, 8% of their mean size (0.08 eV without RPBE)"}, "clean": {"rev-vdW-DF2": 1.32, "r²SCAN+rVV10": 1.41, "optB88-vdW": 1.33, "RPBE": 1.38}}, "top_above_the_free_molecule_eV": {"covered": {"rev-vdW-DF2": 0.2, "r²SCAN+rVV10": 0.13, "optB88-vdW": 0.21, "RPBE": 0.91, "range": "0.78 eV, 215% of their mean size (0.08 eV without RPBE)", "signs": "agree"}, "clean": {"rev-vdW-DF2": 0.01, "r²SCAN+rVV10": -0.07, "optB88-vdW": 0.05, "RPBE": 0.64}}, "top_above_the_products_eV": {"covered": {"rev-vdW-DF2": 0.83, "r²SCAN+rVV10": 0.96, "optB88-vdW": 0.82, "RPBE": 0.76, "range": "0.20 eV, 24% of their mean size (0.14 eV without RPBE)"}, "clean": {"rev-vdW-DF2": 1.02, "r²SCAN+rVV10": 1.16, "optB88-vdW": 1.0, "RPBE": 0.94}}, "reaction_energy_eV": {"covered": {"rev-vdW-DF2": 0.18, "r²SCAN+rVV10": 0.13, "optB88-vdW": 0.2, "RPBE": 0.33, "range": "0.20 eV, 95% of their mean size (0.07 eV without RPBE)", "signs": "agree"}, "clean": {"rev-vdW-DF2": 0.3, "r²SCAN+rVV10": 0.25, "optB88-vdW": 0.33, "RPBE": 0.44}}, "rise_of_the_top_from_the_clean_face_eV": {"rev-vdW-DF2": 0.19, "r²SCAN+rVV10": 0.19, "optB88-vdW": 0.16, "RPBE": 0.26, "range": "0.10 eV, 50% of their mean size (0.03 eV without RPBE)", "signs": "agree"}, "rates": {"about": "By transition-state theory, at kT/h over the highest in free energy of the top and the two sides, with no tunnelling, diffusion or count of equivalent paths. Where two fragments meet, a constant is per site, and is to be multiplied by both coverages. The adsorbate's atoms vibrate harmonically on a rigid slab, with imaginary modes and those under 50 cm⁻¹ raised to that, which understates the entropy of what is loosely bound. They leave out the layer's own vibrations and the entropy of its arrangements.", "°C": [200, 300, 400], "forward": {"rev-vdW-DF2_zero_point_change_to_the_top_eV": -0.23, "rev-vdW-DF2_prefactor_over_the_top_at_300_°C_per_s": "2.6e+12", "log10_rate_constant_per_s": {"rev-vdW-DF2": [4.0, 5.5, 6.6], "r²SCAN+rVV10": [3.2, 4.9, 6.0], "optB88-vdW": [4.0, 5.5, 6.6], "RPBE": [3.2, 4.8, 6.0], "range": [0.8, 0.7, 0.6], "range_without_RPBE": [0.8, 0.6, 0.6]}}, "backward": {"rev-vdW-DF2_zero_point_change_to_the_top_eV": -0.1, "rev-vdW-DF2_prefactor_over_the_top_at_300_°C_per_s": "1.7e+13", "log10_rate_constant_per_s": {"rev-vdW-DF2": [5.4, 6.8, 7.8], "r²SCAN+rVV10": [4.0, 5.7, 6.9], "optB88-vdW": [5.5, 6.9, 7.9], "RPBE": [6.2, 7.5, 8.4], "range": [2.2, 1.8, 1.5], "range_without_RPBE": [1.5, 1.2, 1.0]}}, "from_the_gas": {"about": "Of an ideal gas that is trapped at every collision, and then either leaves or takes this step, on 15 sites a nm². It assumes a free way to where the path begins, which may be a ready hole in the layer, so the real chance may be orders of magnitude lower.", "collisions_per_site_and_s_at_10_Pa": [20000.0, 18000.0, 16000.0], "log10_chance_per_collision_if_the_way_in_is_free": {"rev-vdW-DF2": [-4.2, -3.9, -3.7], "r²SCAN+rVV10": [-3.4, -3.3, -3.1], "optB88-vdW": [-4.3, -4.0, -3.8], "RPBE": [-11.7, -10.1, -9.0], "range": [8.3, 6.8, 5.9], "range_without_RPBE": [0.9, 0.7, 0.7]}}}, "in_rev-vdW-DF2": {"apart": {"NH3*": "N to 1 Ir", "H*": "H to 1 Ir", "NH2*": "N to 2 Ir"}, "along_the_path": {"before": {"eV_against_the_top_on_the_structures_mesh": -1.05, "parting_N1–H4_Å": 1.03, "bonded": "N to 1 Ir"}, "top": {"eV_against_the_top_on_the_structures_mesh": 0.0, "parting_N1–H4_Å": 1.6, "bonded": "N to 1 Ir; H to 1 Ir"}, "after": {"eV_against_the_top_on_the_structures_mesh": -0.39, "parting_N1–H4_Å": 2.85, "bonded": "N to 1 Ir; H to 1 Ir"}}, "at_the_top": {"bonds_to_the_slab_Å": {"N1–Ir(s)": [2.06], "H4–Ir(s)": [1.72]}, "own_bonds_Å": {"N1–H2": 1.02, "N1–H3": 1.02}, "bader_charge_e": -0.14, "bader_charges_e": {"N1": -0.96, "H2": 0.35, "H3": 0.34, "H4": 0.13}, "work_function_eV": {"the_layer_alone": 4.01, "with_it": 3.86}, "wavenumbers_cm-1": "852i 149 277 317 452 603 734 804 1220 1436 3324 3453", "to_the_nearest_spectators_Å": ["H4–H(l) 2.60", "N1–H(l) 2.95", "H2–H(l) 3.11"], "structure_Å": "N1 0.00 0.00 1.92; H2 -0.63 -0.64 2.42; H3 0.88 0.12 2.43; H4 -0.75 1.31 1.39; Ir(s) 0.21 -0.38 -0.10; Ir(s) -1.17 1.99 -0.12; H(l) 0.90 3.07 2.39; H(l) 1.57 -2.42 2.56; H(l) -3.70 -0.24 2.77"}}, "notes": ["Some of the clean face's values are from a cell of another width."], "doubts": ["The barrier to getting through the layer from the gas has no estimate here, and may be what limits this step."], "run_times": ["a search for a fragment's layers with the learned potential PET-MAD (241 atoms): 2,875 s on 16 vCPUs (AMD EPYC).", "anneals by molecular dynamics, and relaxations with a learned potential, and not DFT (189 atoms): 151 s on one shared H100.", "relaxations with a learned potential, and not DFT (189 atoms): 2 s on one shared H100.", "rev-vdW-DF2 relaxation of a slab in our DFT code, 4 runs (189 atoms): 233 to 504 s each on 16 vCPUs (AMD EPYC).", "a run of our DFT code that needed more memory, 3 runs (189 to 193 atoms): 253 to 498 s each on 16 vCPUs (AMD EPYC, Intel Xeon).", "rev-vdW-DF2 single point on a slab in our DFT code, with a search for lower electronic states, 3 runs (189 to 193 atoms): 839 to 2,101 s each on 32 vCPUs (AMD EPYC, Intel Xeon).", "a search for a fragment's poses with the learned potential PET-MAD (154 atoms): 183 s on 16 vCPUs (AMD EPYC).", "a search for a step's saddles with the learned potential PET-MAD, 2 runs (154 to 193 atoms): 1,885 to 2,668 s each on 16 vCPUs (AMD EPYC, Intel Xeon).", "a search for a fragment's poses among spectators with the learned potential PET-MAD (193 atoms): 495 s on 16 vCPUs (AMD EPYC).", "rev-vdW-DF2 search for a saddle and its ends in our DFT code, with the learned potential PET-MAD choosing the steps (193 atoms): 3,136 s on 16 vCPUs (Intel Xeon).", "r²SCAN+rVV10 single point on a slab in our DFT code, with a search for lower electronic states, 2 runs (189 to 193 atoms): 792 to 1,344 s each on 16 vCPUs (AMD EPYC, Intel Xeon).", "optB88-vdW single point on a slab in our DFT code, with a search for lower electronic states, 2 runs (189 to 193 atoms): 238 to 271 s each on 16 vCPUs (AMD EPYC).", "RPBE single point on a slab in our DFT code, with a search for lower electronic states, 2 runs (189 to 193 atoms): 217 to 256 s each on 16 vCPUs (AMD EPYC, Intel Xeon).", "rev-vdW-DF2 single point on a slab in our DFT code, with a search for lower electronic states (189 atoms): 169 s on 16 vCPUs (AMD EPYC).", "rev-vdW-DF2 force constants of an adsorbate by finite differences in our DFT code (193 atoms): 1,547 s on 16 vCPUs (AMD EPYC)."]}